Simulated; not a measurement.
{"formula": "Y3Ag4MnS8", "space_group": "C2/m", "property": "magnetocrystalline anisotropy and orbital moments", "method": {"name": "r²SCAN with spin–orbit coupling, in the projected form, by second variation", "program": "dft", "known_error": "Our tests hardly cover such a crystal, and so don't give its error. r²SCAN has no unique form for spins that can tilt. On 60 random magnets with small cells, in the DFT code but with older PAW data and coarser k-meshes, the spin–orbit part in its multicollinear form, which we trust less, differed from the projected form's by a median of 21%, and had the other sign for 6. In the projected form, second variation came within 10% of self-consistent runs for 56 of the 58 of those that had both."}, "notes": ["None of the insulators with first-row d³ or high-spin d⁵ ions that we set against measurement had a measured anisotropy over 0.3 meV per magnetic atom. Where the calculated one was larger, PBE and r²SCAN have differed by as much as a factor of two or three.", "The anisotropy is for 0 K, and includes the dipolar energy. We haven't tested the orbital moments against measurements.", "An element's sites are numbered as they come in the structure.", "The remaining notes are on the crystal's structure and ground state.", "r²SCAN can choose the wrong magnetic order, or give one to a crystal that really has none."], "caution": "Some of these results are doubtful; see the notes after them.", "structure": {"cell": {"a": 13.088, "b": 7.788, "c": 7.978, "beta": 124.53}, "sites": [["Ag", "2a", 0, 0, 0], ["Ag", "2b", 0, 0.5, 0], ["Ag", "4f", 0.25, 0.25, 0.5], ["Y", "2c", 0, 0, 0.5], ["Y", "4e", 0.25, 0.25, 0], ["Mn", "2d", 0, 0.5, 0.5], ["S", "4i", 0.2269, 0, 0.2166], ["S", "4i", 0.2509, 0, 0.763], ["S", "8j", 0.0028, 0.2804, 0.2898]], "relaxed_in": "r²SCAN", "starting_structure": "a calculated one from the Alexandria database"}, "values": {"anisotropy_constant_MJ_per_m3": 0.16, "anisotropy_energy_meV_per_magnetic_atom": 0.33, "easy_axis": "[1 0 0.86]", "hard_axis": "b", "direction_is_clear_of_the_known_error": null, "spin_magnetisation_T": 0.14, "orbital_moments_μB": {"spins along [1 0 0.86]": {"Ag1": 0.003, "Mn": -0.001}, "spins along [0.03 0 1]": {"Ag1": 0.007, "Mn": 0.004}}}, "ground_state": {"method": "r²SCAN", "program": "dft", "energy_above_hull_meV_per_atom": 55, "magnetic_order": "ferromagnetic"}, "notes_on_the_results": {"notes": ["These values may be far off, even in sign, since it is an insulator whose Mn has 4 of one spin's d orbitals, and none of the other's, over 80% full.", "Spin–orbit coupling is added to the collinear state by second variation. In r²SCAN the spin moments within atomic spheres are Ag1 −0.03, Mn 3.83, S3 −0.04 μB. Without spin–orbit coupling, and on a rough k-mesh, the gap is about 0.4 eV.", "The easiest direction comes out as [1 0 0.86]. Spins along [0.03 0 1] cost 0.327 meV per magnetic atom more, and along b, the hardest, 0.341. The barrier between the first two is K = 0.156 MJ/m³. In our tests on insulators semilocal functionals have missed by as much as this K, so which direction is easiest is in some doubt.", "In meV per magnetic atom, the energy along [0.03 0 1] less that along [1 0 0.86] is made of +0.322 from spin–orbit coupling in second variation and +0.005 from the dipolar fields between the atoms (without a sample's shape). Half the change in each element's spin–orbit energy is Ag +0.003, Y −0.003, Mn +0.352, S −0.031. That splits what two elements cause together equally between them, and would add up to the first part if second order were exact.", "Orbital moments are means over a site's atoms, projected on orthogonalised (Löwdin) atomic orbitals, in second variation, and positive where parallel to the atom's spin.", "The anisotropy field 2|K|/M would be 2.82 T and the hardness 3.19, but no field, magnetic hardness or energy product is given as a value where μ₀M is under 0.2 T.", "The dipolar part is summed over the spin density of the run without spin–orbit coupling. It leaves out each atom's field on itself, taking an atom to be all the points that lie nearest to it. With touching spheres as the atoms, it would be +0.014 meV per magnetic atom, in place of +0.005.", "In its projected form, r²SCAN sees the spin density only along the direction that is being tested, so a tilt of the spins away from that direction has no exchange field.", "The finest k-mesh has 384 points, with a smearing of 0.05 eV. The directions are compared by their free energies at that smearing. The PAW data and the cutoff, of 528 eV, are the defaults of the DFT code.", "The remaining notes are on the crystal's structure and ground state.", "The gap depends on the magnetic order: on the k-points of the final runs in r²SCAN, an order with opposed spins at +7.3 meV per Mn has a gap about 0.4 eV wider than the given order's.", "Calculated moments can open a gap as narrow as this crystal's in one that is really a metal, as r²SCAN's do in TaSe₂, though a real gap may also be wider."]}, "run_times": {"this_property": ["r²SCAN single point (16 atoms, 48 k-points, spin-polarised): 34 s on 4 vCPUs (Intel Xeon).", "NumPy and SciPy, dipolar sum over the spin density: 15 s on 4 vCPUs (Intel Xeon).", "r²SCAN single point with force-theorem magnetic anisotropy, continued from the converged state (16 atoms, 48 k-points, 384-point k-mesh for the non-self-consistent bands, spin-polarised): 4.7 min on 4 vCPUs (Intel Xeon).", "Together these used 22 vCPU-minutes."]}}